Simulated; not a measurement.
{"formula": "Na2NpCl6", "space_group": "P4_2/mnm", "property": "magnetic ground state among collinear orders", "method": {"name": "r²SCAN+rVV10", "program": "dft", "known_error": "On compounds of Ce, Yb and the actinides in our tests, it told rightly whether a magnet has a net moment or is an antiferromagnet in 29 of 41, and gave moments to 30 of 43 that have no magnetic order."}, "notes": ["The moments are spins alone, and a site's is that within a sphere whose radius is about 0.4 of its atom's shortest bond.", "The values with spin–orbit coupling rest on a further run, with no atom moved and the spins started along c. All the others leave it out. A small change in an actinide's spin doesn't show that the coupling matters little.", "A partly filled 5f shell has several states in r²SCAN, and a calculation can end in one that is up to 0.1 eV per atom above the lowest, with another gap and another ranking of the magnetic orders.", "The moments on neptunium are the spins alone, without the orbital moment, which opposes the spin and is usually as large or larger. The real moments on neptunium, and their order, may be quite different, or they may vanish.", "r²SCAN puts the filled 5f levels of neptunium too high and the empty ones too low, so the real gap may be much wider than r²SCAN's, as it was by 1.5 to 2 eV in our tests of three dioxides.", "With spin–orbit coupling a gap in r²SCAN+rVV10 is usually too narrow, so it needn't be nearer the real one than the gap without."], "caution": "Some of these results are doubtful; see the notes after them.", "values": {"magnetic_order": "ferromagnetic", "kind_of_order_is_decided_in_this_method": false, "net_moment_μB_per_formula_unit": 3.0, "magnetisation_T": 0.14, "site_moments_μB": {"Np": 2.86}, "with_spin_orbit": {"sizes_of_spin_moments_μB": {"Np": 2.72}, "net_spin_moment_μB_per_formula_unit": 2.87}, "without_it_on_the_same_k_points": {"sizes_of_spin_moments_μB": {"Np": 2.86}, "net_spin_moment_μB_per_formula_unit": 3.0}, "list_of_orders": [{"order": "spins opposed in half of the Np–Np pairs at 6.38 Å and half at 7.58 Å", "energy_meV_per_magnetic_atom": -0.1}, {"order": "spins opposed in all of the Np–Np pairs at 6.38 Å and half at 7.58 Å", "energy_meV_per_magnetic_atom": -0.1}, {"order": "spins opposed in none of the Np–Np pairs at 6.38 Å and all at 7.58 Å", "energy_meV_per_magnetic_atom": -0.1}, {"order": "spins opposed in none of the Np–Np pairs at 6.38 Å and half at 7.58 Å", "energy_meV_per_magnetic_atom": 0.0}, {"order": "parallel spins", "energy_meV_per_magnetic_atom": 0}]}, "structure": {"cell": {"a": 6.38, "c": 12.178}, "sites": [["Na", "4e", 0, 0, 0.3341], ["Np", "2a", 0, 0, 0], ["Cl", "4f", 0.2895, 0.2895, 0], ["Cl", "8j", 0.3041, 0.3041, 0.3421]], "relaxed_in": "r²SCAN+rVV10", "starting_structure": "a calculated one from the Alexandria database"}, "ground_state": {"method": "r²SCAN+rVV10", "program": "dft", "energy_above_hull_meV_per_atom": 0}, "notes_on_the_results": {"notes": ["By their coarse meshes of k-points, the list's energies can be several meV off.", "The lowest orders that were compared lie within 1 meV per magnetic atom of each other, so in this method the crystal would order only below about 10 K, if at all, unless other pairs of spins couple more strongly.", "The magnetic order is undecided, since the lowest states are too close to rank with confidence. One of them has opposed spins and no net moment, and the values are for another.", "No state is clearly lower than this one, of those found from six collinear starts. The list's distances and energies, per Np, are from rougher runs with fewer k-points, on the structure relaxed from parallel spins. With the two compared states relaxed and with the full k-points, the lowest of them lies 0.1 meV per Np below this state, which is too little to count. The list leaves out the state without moments, which lies at +2630."]}}